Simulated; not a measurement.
{"series": "On the (10-14) face of a dichloride of the CdCl₂ type, SiI(CH₃)₃ hands one I to a metal atom, and leaves with one of the surface's halogen atoms", "what_changes": "the compound", "about": "These values are gathered from the members' own records, and the series may have further members that aren't given here. A pair of members is compared in the methods that have both. The methods disagree on it if two put it in opposite orders, each by more than any stated margin, and it's otherwise too close to tell if one is within that margin. Signs are counted likewise. A percentage is null where the mean size is within the margin. Agreement between methods doesn't show that they're right.", "quantities": [{"quantity": "the barrier from the lowest earlier minimum on the surface to the saddle, in eV", "methods_and_checks": ["A model of a step in thermal atomic layer etching. Materials and reagents are varied systematically, so this pair needn't be a known or workable etch. A star marks what is bound to the surface. Each gas is the one written molecule, though some would condense or form dimers, as those of Al and Ga do strongly. Plane-wave PAW DFT on slabs in the DFT code, with no zero-point terms. A learned potential proposed the structures, r²SCAN+rVV10 converged them, and any other method is a single point on those. This sort missed our check against the temperatures at which chlorosilanes begin to exchange Cl for F on fluoride powders, which tests only an order. Over 14 cases, the path's highest point over the free reagent in r²SCAN+rVV10 put 16 of 22 like pairs (73%) in the measured order, where the mark was 75% and chance gives 50%. No other reagent or sort of surface was tested. Si(CH₃)₄, which doesn't react, lay above SiCl₄ on 5 of the 5 fluorides that have both values, where the mark was 5 of 6. No single step's measured barrier was found. RPBE has no dispersion term, so can put a state that dispersion binds, as it does a large adsorbed molecule, far too high. The methods' agreement is therefore also counted without it. A search with twice the effort and another seed led DFT to a highest saddle or a product over 0.1 eV lower in 8 of 28 repeated cases (by up to 1.19 eV), and to another sort of outcome in 3. On bare oxides alone, it found a lower one in 4 of 7. "], "members": [{"member": "MgCl₂", "note": "Cl* + SiI(CH₃)₃ → I* + SiCl(CH₃)₃. Si goes to a bridging Cl of the same Mg atom. Its own record lists a doubt.", "r²SCAN+rVV10": 1.19, "HSE06-D3(BJ)": 1.19, "rev-vdW-DF2": 1.13, "RPBE": 1.37, "ωB97M-V": 1.18}, {"member": "NiCl₂", "note": "Cl* + SiI(CH₃)₃ → I* + SiCl(CH₃)₃. Si goes to a bridging Cl of the same Ni atom. Its own record lists a doubt.", "r²SCAN+rVV10": 1.07, "HSE06-D3(BJ)": 1.11, "rev-vdW-DF2": 0.96, "RPBE": 1.2}], "agreement": {"margin": 0.03, "all methods but RPBE": {"on_each_member's_sign": {"agree": 2, "disagree": 0}, "on_each_pair's_order": {"agree": 1, "disagree": 0}}, "all methods": {"on_each_member's_sign": {"agree": 2, "disagree": 0}, "on_each_pair's_order": {"agree": 1, "disagree": 0}}, "HSE06-D3(BJ) against r²SCAN+rVV10": {"on_each_member's_sign": {"agree": 2, "disagree": 0}, "on_each_pair's_order": {"agree": 1, "disagree": 0}, "mean_difference": 0.02, "mean_absolute_difference_as_percent_of_the_mean_size": 1.8, "mean_absolute_difference_in_changes_between_members_as_percent_of_their_mean_size": 33.3}, "rev-vdW-DF2 against r²SCAN+rVV10": {"on_each_member's_sign": {"agree": 2, "disagree": 0}, "on_each_pair's_order": {"agree": 1, "disagree": 0}, "mean_difference": -0.085, "mean_absolute_difference_as_percent_of_the_mean_size": 7.5, "mean_absolute_difference_in_changes_between_members_as_percent_of_their_mean_size": 41.7}, "RPBE against r²SCAN+rVV10": {"on_each_member's_sign": {"agree": 2, "disagree": 0}, "on_each_pair's_order": {"agree": 1, "disagree": 0}, "mean_difference": 0.155, "mean_absolute_difference_as_percent_of_the_mean_size": 13.7, "mean_absolute_difference_in_changes_between_members_as_percent_of_their_mean_size": 41.7}}}, {"quantity": "the largest rise on the whole way from the reactants to the products, any desorption included, in eV", "methods_and_checks": ["A model of a step in thermal atomic layer etching. Materials and reagents are varied systematically, so this pair needn't be a known or workable etch. A star marks what is bound to the surface. Each gas is the one written molecule, though some would condense or form dimers, as those of Al and Ga do strongly. Plane-wave PAW DFT on slabs in the DFT code, with no zero-point terms. A learned potential proposed the structures, r²SCAN+rVV10 converged them, and any other method is a single point on those. This sort missed our check against the temperatures at which chlorosilanes begin to exchange Cl for F on fluoride powders, which tests only an order. Over 14 cases, the path's highest point over the free reagent in r²SCAN+rVV10 put 16 of 22 like pairs (73%) in the measured order, where the mark was 75% and chance gives 50%. No other reagent or sort of surface was tested. Si(CH₃)₄, which doesn't react, lay above SiCl₄ on 5 of the 5 fluorides that have both values, where the mark was 5 of 6. No single step's measured barrier was found. RPBE has no dispersion term, so can put a state that dispersion binds, as it does a large adsorbed molecule, far too high. The methods' agreement is therefore also counted without it. A search with twice the effort and another seed led DFT to a highest saddle or a product over 0.1 eV lower in 8 of 28 repeated cases (by up to 1.19 eV), and to another sort of outcome in 3. On bare oxides alone, it found a lower one in 4 of 7. "], "members": [{"member": "MgCl₂", "note": "Cl* + SiI(CH₃)₃ → I* + SiCl(CH₃)₃. Si goes to a bridging Cl of the same Mg atom. A rearrangement probably hides the desorption's cost, so it may be far too low. Its own record lists a doubt.", "r²SCAN+rVV10": 1.19, "HSE06-D3(BJ)": 1.19, "rev-vdW-DF2": 1.13, "RPBE": 1.49, "ωB97M-V": 1.18}, {"member": "NiCl₂", "note": "Cl* + SiI(CH₃)₃ → I* + SiCl(CH₃)₃. Si goes to a bridging Cl of the same Ni atom. A rearrangement probably hides the desorption's cost, so it may be far too low. Its own record lists a doubt.", "r²SCAN+rVV10": 1.07, "HSE06-D3(BJ)": 1.11, "rev-vdW-DF2": 0.96, "RPBE": 1.33}], "agreement": {"margin": 0.03, "all methods but RPBE": {"on_each_member's_sign": {"agree": 2, "disagree": 0}, "on_each_pair's_order": {"agree": 1, "disagree": 0}}, "all methods": {"on_each_member's_sign": {"agree": 2, "disagree": 0}, "on_each_pair's_order": {"agree": 1, "disagree": 0}}, "HSE06-D3(BJ) against r²SCAN+rVV10": {"on_each_member's_sign": {"agree": 2, "disagree": 0}, "on_each_pair's_order": {"agree": 1, "disagree": 0}, "mean_difference": 0.02, "mean_absolute_difference_as_percent_of_the_mean_size": 1.8, "mean_absolute_difference_in_changes_between_members_as_percent_of_their_mean_size": 33.3}, "rev-vdW-DF2 against r²SCAN+rVV10": {"on_each_member's_sign": {"agree": 2, "disagree": 0}, "on_each_pair's_order": {"agree": 1, "disagree": 0}, "mean_difference": -0.085, "mean_absolute_difference_as_percent_of_the_mean_size": 7.5, "mean_absolute_difference_in_changes_between_members_as_percent_of_their_mean_size": 41.7}, "RPBE against r²SCAN+rVV10": {"on_each_member's_sign": {"agree": 2, "disagree": 0}, "on_each_pair's_order": {"agree": 1, "disagree": 0}, "mean_difference": 0.28, "mean_absolute_difference_as_percent_of_the_mean_size": 24.8, "mean_absolute_difference_in_changes_between_members_as_percent_of_their_mean_size": 33.3}}}, {"quantity": "the saddle's energy from the gas, in eV", "methods_and_checks": ["A model of a step in thermal atomic layer etching. Materials and reagents are varied systematically, so this pair needn't be a known or workable etch. A star marks what is bound to the surface. Each gas is the one written molecule, though some would condense or form dimers, as those of Al and Ga do strongly. Plane-wave PAW DFT on slabs in the DFT code, with no zero-point terms. A learned potential proposed the structures, r²SCAN+rVV10 converged them, and any other method is a single point on those. This sort missed our check against the temperatures at which chlorosilanes begin to exchange Cl for F on fluoride powders, which tests only an order. Over 14 cases, the path's highest point over the free reagent in r²SCAN+rVV10 put 16 of 22 like pairs (73%) in the measured order, where the mark was 75% and chance gives 50%. No other reagent or sort of surface was tested. Si(CH₃)₄, which doesn't react, lay above SiCl₄ on 5 of the 5 fluorides that have both values, where the mark was 5 of 6. No single step's measured barrier was found. RPBE has no dispersion term, so can put a state that dispersion binds, as it does a large adsorbed molecule, far too high. The methods' agreement is therefore also counted without it. A search with twice the effort and another seed led DFT to a highest saddle or a product over 0.1 eV lower in 8 of 28 repeated cases (by up to 1.19 eV), and to another sort of outcome in 3. On bare oxides alone, it found a lower one in 4 of 7. "], "members": [{"member": "MgCl₂", "note": "Cl* + SiI(CH₃)₃ → I* + SiCl(CH₃)₃. Si goes to a bridging Cl of the same Mg atom. Its own record lists a doubt.", "r²SCAN+rVV10": 0.56, "HSE06-D3(BJ)": 0.43, "rev-vdW-DF2": 0.56, "RPBE": 1.49, "ωB97M-V": 0.46}, {"member": "NiCl₂", "note": "Cl* + SiI(CH₃)₃ → I* + SiCl(CH₃)₃. Si goes to a bridging Cl of the same Ni atom. Its own record lists a doubt.", "r²SCAN+rVV10": 0.3, "HSE06-D3(BJ)": 0.28, "rev-vdW-DF2": 0.22, "RPBE": 1.33}], "agreement": {"margin": 0.03, "all methods but RPBE": {"on_each_member's_sign": {"agree": 2, "disagree": 0}, "on_each_pair's_order": {"agree": 1, "disagree": 0}}, "all methods": {"on_each_member's_sign": {"agree": 2, "disagree": 0}, "on_each_pair's_order": {"agree": 1, "disagree": 0}}, "HSE06-D3(BJ) against r²SCAN+rVV10": {"on_each_member's_sign": {"agree": 2, "disagree": 0}, "on_each_pair's_order": {"agree": 1, "disagree": 0}, "mean_difference": -0.075, "mean_absolute_difference_as_percent_of_the_mean_size": 17.4, "mean_absolute_difference_in_changes_between_members_as_percent_of_their_mean_size": 42.3}, "rev-vdW-DF2 against r²SCAN+rVV10": {"on_each_member's_sign": {"agree": 2, "disagree": 0}, "on_each_pair's_order": {"agree": 1, "disagree": 0}, "mean_difference": -0.04, "mean_absolute_difference_as_percent_of_the_mean_size": 9.3, "mean_absolute_difference_in_changes_between_members_as_percent_of_their_mean_size": 30.8}, "RPBE against r²SCAN+rVV10": {"on_each_member's_sign": {"agree": 2, "disagree": 0}, "on_each_pair's_order": {"agree": 1, "disagree": 0}, "mean_difference": 0.98, "mean_absolute_difference_as_percent_of_the_mean_size": 227.9, "mean_absolute_difference_in_changes_between_members_as_percent_of_their_mean_size": 38.5}}}, {"quantity": "the adsorption energy, in eV", "methods_and_checks": ["A model of a step in thermal atomic layer etching. Materials and reagents are varied systematically, so this pair needn't be a known or workable etch. A star marks what is bound to the surface. Each gas is the one written molecule, though some would condense or form dimers, as those of Al and Ga do strongly. Plane-wave PAW DFT on slabs in the DFT code, with no zero-point terms. A learned potential proposed the structures, r²SCAN+rVV10 converged them, and any other method is a single point on those. This sort missed our check against the temperatures at which chlorosilanes begin to exchange Cl for F on fluoride powders, which tests only an order. Over 14 cases, the path's highest point over the free reagent in r²SCAN+rVV10 put 16 of 22 like pairs (73%) in the measured order, where the mark was 75% and chance gives 50%. No other reagent or sort of surface was tested. Si(CH₃)₄, which doesn't react, lay above SiCl₄ on 5 of the 5 fluorides that have both values, where the mark was 5 of 6. No single step's measured barrier was found. RPBE has no dispersion term, so can put a state that dispersion binds, as it does a large adsorbed molecule, far too high. The methods' agreement is therefore also counted without it. A search with twice the effort and another seed led DFT to a highest saddle or a product over 0.1 eV lower in 8 of 28 repeated cases (by up to 1.19 eV), and to another sort of outcome in 3. On bare oxides alone, it found a lower one in 4 of 7. "], "members": [{"member": "MgCl₂", "note": "Cl* + SiI(CH₃)₃ → I* + SiCl(CH₃)₃. Its own record lists a doubt.", "r²SCAN+rVV10": -0.63, "HSE06-D3(BJ)": -0.76, "rev-vdW-DF2": -0.57, "RPBE": 0.12, "ωB97M-V": -0.71}, {"member": "NiCl₂", "note": "Cl* + SiI(CH₃)₃ → I* + SiCl(CH₃)₃. Its own record lists a doubt.", "r²SCAN+rVV10": -0.77, "HSE06-D3(BJ)": -0.83, "rev-vdW-DF2": -0.73, "RPBE": 0.13}], "agreement": {"margin": 0.03, "all methods but RPBE": {"on_each_member's_sign": {"agree": 2, "disagree": 0}, "on_each_pair's_order": {"agree": 1, "disagree": 0}}, "all methods": {"on_each_member's_sign": {"agree": 0, "disagree": 2}, "on_each_pair's_order": {"agree": 0, "disagree": 0, "too_close_to_tell": 1}}, "HSE06-D3(BJ) against r²SCAN+rVV10": {"on_each_member's_sign": {"agree": 2, "disagree": 0}, "on_each_pair's_order": {"agree": 1, "disagree": 0}, "mean_difference": -0.095, "mean_absolute_difference_as_percent_of_the_mean_size": 13.6, "mean_absolute_difference_in_changes_between_members_as_percent_of_their_mean_size": 50.0}, "rev-vdW-DF2 against r²SCAN+rVV10": {"on_each_member's_sign": {"agree": 2, "disagree": 0}, "on_each_pair's_order": {"agree": 1, "disagree": 0}, "mean_difference": 0.05, "mean_absolute_difference_as_percent_of_the_mean_size": 7.1, "mean_absolute_difference_in_changes_between_members_as_percent_of_their_mean_size": 14.3}, "RPBE against r²SCAN+rVV10": {"on_each_member's_sign": {"agree": 0, "disagree": 2}, "on_each_pair's_order": {"agree": 0, "disagree": 0, "too_close_to_tell": 1}, "mean_difference": 0.825, "mean_absolute_difference_as_percent_of_the_mean_size": 117.9, "mean_absolute_difference_in_changes_between_members_as_percent_of_their_mean_size": 107.1}}}, {"quantity": "the reaction energy, in eV", "methods_and_checks": ["A model of a step in thermal atomic layer etching. Materials and reagents are varied systematically, so this pair needn't be a known or workable etch. A star marks what is bound to the surface. Each gas is the one written molecule, though some would condense or form dimers, as those of Al and Ga do strongly. Plane-wave PAW DFT on slabs in the DFT code, with no zero-point terms. A learned potential proposed the structures, r²SCAN+rVV10 converged them, and any other method is a single point on those. This sort missed our check against the temperatures at which chlorosilanes begin to exchange Cl for F on fluoride powders, which tests only an order. Over 14 cases, the path's highest point over the free reagent in r²SCAN+rVV10 put 16 of 22 like pairs (73%) in the measured order, where the mark was 75% and chance gives 50%. No other reagent or sort of surface was tested. Si(CH₃)₄, which doesn't react, lay above SiCl₄ on 5 of the 5 fluorides that have both values, where the mark was 5 of 6. No single step's measured barrier was found. RPBE has no dispersion term, so can put a state that dispersion binds, as it does a large adsorbed molecule, far too high. The methods' agreement is therefore also counted without it. A search with twice the effort and another seed led DFT to a highest saddle or a product over 0.1 eV lower in 8 of 28 repeated cases (by up to 1.19 eV), and to another sort of outcome in 3. On bare oxides alone, it found a lower one in 4 of 7. "], "members": [{"member": "MgCl₂", "note": "Cl* + SiI(CH₃)₃ → I* + SiCl(CH₃)₃. Its own record lists a doubt.", "r²SCAN+rVV10": -0.01, "HSE06-D3(BJ)": -0.11, "rev-vdW-DF2": 0.02, "RPBE": 0.13, "ωB97M-V": -0.05}, {"member": "NiCl₂", "note": "Cl* + SiI(CH₃)₃ → I* + SiCl(CH₃)₃. Its own record lists a doubt.", "r²SCAN+rVV10": -0.3, "HSE06-D3(BJ)": -0.34, "rev-vdW-DF2": -0.4, "RPBE": -0.22}], "agreement": {"margin": 0.03, "all methods but RPBE": {"on_each_member's_sign": {"agree": 1, "disagree": 0, "too_close_to_tell": 1}, "on_each_pair's_order": {"agree": 1, "disagree": 0}}, "all methods": {"on_each_member's_sign": {"agree": 1, "disagree": 1}, "on_each_pair's_order": {"agree": 1, "disagree": 0}}, "HSE06-D3(BJ) against r²SCAN+rVV10": {"on_each_member's_sign": {"agree": 1, "disagree": 0, "too_close_to_tell": 1}, "on_each_pair's_order": {"agree": 1, "disagree": 0}, "mean_difference": -0.07, "mean_absolute_difference_as_percent_of_the_mean_size": 45.2, "mean_absolute_difference_in_changes_between_members_as_percent_of_their_mean_size": 20.7}, "rev-vdW-DF2 against r²SCAN+rVV10": {"on_each_member's_sign": {"agree": 1, "disagree": 0, "too_close_to_tell": 1}, "on_each_pair's_order": {"agree": 1, "disagree": 0}, "mean_difference": -0.035, "mean_absolute_difference_as_percent_of_the_mean_size": 41.9, "mean_absolute_difference_in_changes_between_members_as_percent_of_their_mean_size": 44.8}, "RPBE against r²SCAN+rVV10": {"on_each_member's_sign": {"agree": 1, "disagree": 0, "too_close_to_tell": 1}, "on_each_pair's_order": {"agree": 1, "disagree": 0}, "mean_difference": 0.11, "mean_absolute_difference_as_percent_of_the_mean_size": 71.0, "mean_absolute_difference_in_changes_between_members_as_percent_of_their_mean_size": 20.7}}}]}